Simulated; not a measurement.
{"formula": "Tl2VI4Br2", "space_group": "C2/m", "property": "orbital make-up of the electronic states", "method": {"name": "r²SCAN+U+rVV10 (U = 1 eV on V), with Löwdin's projections of the states", "program": "our DFT code", "known_error": "In our tests on eleven compounds of Cr to Ni, VASP's U, which acts on other orbitals than our DFT code's, gave the d states 1 to 9 points more of the valence edge, in one made the lowest empty state another band's, and moved the d states' centre up by up to 0.4 eV and the anion's p down by up to 0.6 in the five where those were compared, while another choice of orbitals often changes a share by 10 to 60% of itself."}, "notes": ["Our DFT code projects the states on free atoms' orbitals, made orthogonal by Löwdin's method, and our own script averages over energy, so counts and shares are approximate.", "A shell's centre is the mean energy of the middle 80% of its filled states, over all its element's atoms, and its marks are the means around their 10% and 90% points. Its count includes its share of the bonds, so a formally empty shell has one too.", "Energies are from the valence-band top, and states are counted down to −17 eV. A shell may have gaps between its marks, so its centre is a mean and needn't be a level. Weight in a distant band can pull a mark far out, and the centre too.", "The U lowers the filled states of the shell that it acts on and raises the empty ones, so these figures depend on its size.", "The shares of the highest filled and the lowest empty state are means over any states that are degenerate with them. Those within 0.3 eV can differ, since a flatter band nearby can outweigh that state.", "The rest of the states lies in shells that aren't named, such as most elements' outer s, or in no orbital, as between the atoms. Most metals' empty p shells aren't projected on, so their neighbours' counts and shares take in part of that weight.", "These states are calculated without spin–orbit coupling, which would split Br 4p, I 5p and Tl 6p.", "The remaining notes are on the crystal's structure and ground state.", "In our tests on five chlorides and bromides, the gap in r²SCAN with a U was up to 1.5 eV too narrow.", "With spin–orbit coupling a gap in r²SCAN+U+rVV10 is usually too narrow, so it needn't be nearer the real one than the gap without.", "r²SCAN+U+rVV10 can choose the wrong magnetic order, or give one to a crystal that really has none."], "caution": "The crystal's structure or ground state is in some doubt; see the notes after the results.", "values": {"filled_shells": {"Tl 6s": {"electrons_per_atom": 2.0, "centre_eV": -4.1, "lower_mark_eV": -5.0, "upper_mark_eV": -1.1}, "Tl 6p": {"electrons_per_atom": 0.9, "centre_eV": null, "lower_mark_eV": null, "upper_mark_eV": -0.6}, "V 3d": {"electrons_per_atom": 3.5, "centre_eV": -2.28, "lower_mark_eV": -4.4, "upper_mark_eV": -0.7}, "I 5p": {"electrons_per_atom": 5.2, "centre_eV": -1.51, "lower_mark_eV": -3.6, "upper_mark_eV": -0.3}, "Br 4p": {"electrons_per_atom": 5.3, "centre_eV": -2.51, "lower_mark_eV": -4.0, "upper_mark_eV": -0.6}}, "shares_within_0.3_eV_of_the_valence_band_top_percent": {"I 5p": 76, "Br 4p": 14, "Tl 6s": 4, "V 3d": 3, "Tl 6p": 2, "the rest": 1}, "shares_within_0.3_eV_of_the_conduction_band_bottom_percent": {"V 3d": 68, "Br 4p": 20, "I 5p": 10, "Tl 6p": 1, "the rest": 1}, "shares_of_the_highest_filled_state_percent": {"I 5p": 86, "Br 4p": 13, "V 3d": 1, "the rest": 1}, "shares_of_the_lowest_empty_state_percent": {"V 3d": 69, "Br 4p": 28, "I 5p": 1, "the rest": 1}, "other_spins_edge_below_the_valence_band_top_eV": 0.04, "other_spins_edge_above_the_conduction_band_bottom_eV": 1.22, "top_and_bottom_have_opposite_spins": false}, "structure": {"cell": {"a": 12.334, "b": 7.919, "c": 6.246, "beta": 94.46}, "sites": [["Tl", "4i", 0.3538, 0, 0.754], ["V", "2a", 0, 0, 0], ["I", "8j", 0.1081, 0.2501, 0.7899], ["Br", "4i", 0.1408, 0, 0.2835]], "relaxed_in": "r²SCAN+U+rVV10 (U = 1 eV on V)", "starting_structure": "a calculated one from the Alexandria database"}, "ground_state": {"method": "r²SCAN+U+rVV10", "program": "our DFT code", "energy_above_hull_meV_per_atom": 98, "magnetic_order": "ferromagnetic", "kind_of_order_is_decided_in_this_method": false}, "notes_on_the_results": {"notes": ["Part of Tl 6p lies far down, among the s bands, which pull its lower mark down to −12.3 eV, and can pull its centre too, which comes out at −3.75 eV, so neither is given as a value.", "The remaining notes are on the crystal's structure and ground state.", "The crystal's strongest bonds, judged by their lengths, formed layers before its relaxation, and now form a three-dimensional network.", "The magnetic order is undecided, since the lowest states are too close to rank with confidence.", "The electrons with a U may settle in several states, and this is the lowest that a search found in this cell."]}, "run_times": {"this_property": ["Our DFT code, r²SCAN+U+rVV10 single point with density of states (9 atoms, 5×5×5 k-mesh, 9×9×9 k-mesh for the density of states, spin-polarised): 2.0 min on 16 vCPUs (Intel Xeon)."]}}